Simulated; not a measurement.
{"formula": "Sr3Al2As4", "space_group": "C2/c", "property": "point defect", "of": {"defect": "interstitial Sr"}, "method": {"name": "HSE06 supercell at one k-point, with the atoms held where r²SCAN+rVV10 left them after a search in PBEsol, and corrected for its size", "program": "VASP 6.6.1, with our DFT code for the band gap and the permittivities, and pydefect 0.10.1 for the correction", "known_error": "This sort of defect wasn't checked systematically, but donors' levels deeper than 0.1 eV were 0.3 eV from measured ones on average, and anion vacancies' 0.5 eV."}, "notes": ["Charges from +2 to −2 were calculated, in a supercell of 54 atoms whose images lie 10.4 Å apart. There, at one mean-value k-point, away from Γ, VASP relaxed eleven defect structures with PBEsol, and then, with r²SCAN+rVV10, the best at each charge that the defect held. A relaxation stops, often at its first step in the second functional, once it is predicted to gain under 4 meV more in the first or 8 meV in the second, and that gain is counted. One that runs out of steps may have up to 50 meV left. The size correction (after Kumagai and Oba) uses a static permittivity of 13.6 to 17.4 by axis.", "Each charge's spin was chosen at a k-point that splits degenerate levels, and in PBEsol unless another came close there, so a higher one may be the true one. Only its likeliest places were calculated, so a lower one may have been missed. Only the nearest neighbours are listed, so longer bonds may be left out.", "The remaining notes are on the crystal's structure and ground state.", "The gap in r²SCAN+rVV10 is typically 20 to 30% too narrow, by our tests."], "caution": "Some of these results are doubtful; see the notes after them.", "values": {"host_band_gap_eV": 1.78, "stable_charges": null, "transition_levels": [{"charges": "+2/0", "above_valence_band_eV": null, "below_conduction_band_eV": null}]}, "structure": {"cell": {"a": 13.5, "b": 10.442, "c": 6.806, "beta": 90.48}, "sites": [["Sr", "4e", 0, 0.0982, 0.25], ["Sr", "8f", 0.1221, 0.3704, 0.5381], ["Al", "8f", 0.205, 0.1234, 0.9189], ["As", "8f", 0.116, 0.3245, 0.0245], ["As", "8f", 0.159, 0.0822, 0.5741]], "relaxed_in": "r²SCAN+rVV10", "starting_structure": "a calculated one from the Materials Project"}, "ground_state": {"method": "r²SCAN+rVV10", "program": "our DFT code", "energy_above_hull_meV_per_atom": 0, "magnetic_order": "none"}, "notes_on_the_results": {"notes": ["VASP then ran HSE06 on three of the defect's structures and on the perfect cell, with the atoms held. Those are the states that were stable in r²SCAN or might become so, and the hybrid hasn't tested any other charge. The valence-band top is the perfect cell's highest level, moved by r²SCAN's step from its k-point to the true top, and the gap of 1.8 eV is HSE06's by our DFT code.", "As the Fermi level rises through the gap, the defect's charge seems to go from +2 to 0. (+2/0) isn't settled: at a charge of +1, the search for a trapped electron found only one that has at most a quarter of its orbital on any one atom, and whose depth this method can't give. Such a carrier can still be a small polaron that one atom shares with its neighbours. By r²SCAN or r²SCAN+rVV10, with the self-interaction taken out, most that we examined had over two thirds of their orbital on seven atoms. The charge of 0 may not be stable at all, since the state at a charge of +1 may lie lower. No negative state was found to be stable in the gap (though the crossing (0/−1) lies only 0.13 eV inside the conduction band).", "Counting from the valence-band top, the study from r²SCAN+rVV10's energies, in the same gap, has (+2/0) unsettled at 1.42 eV. Not all of that study's levels are settled.", "At a charge of +2, it has 4 As at 2.83 to 2.89 Å, 2 Al at 3.24 Å and 2 Sr at 3.26 Å. At a charge of 0, with two unpaired electrons and 36% of the atoms' spin on two Sr, it has 4 As at 2.89 to 2.94 Å, 2 Sr at 3.09 to 3.12 Å and 2 Al at 3.32 Å.", "At a charge of 0 a carrier has a wide orbital, which in so small a cell gains up to 0.09 eV too much by exchange with itself, so it may be bound that much less.", "These further numbers aren't settled. By HSE06's own states, at +2, 0 and −1, (+2/0) lies 0.35 eV below the conduction-band bottom. The energy of an electron in a wide orbital depends on the cell. At its one k-point, the perfect crystal's lowest empty level lies 0.30 eV above the conduction-band bottom, and the electron gains up to 0.09 eV by exchange with itself."]}, "run_times": {"this_property": ["Our DFT code, r²SCAN single point (18 atoms, 24 k-points): 7 s on 4 vCPUs (AMD EPYC).", "Our DFT code, r²SCAN single point (18 atoms, 90 k-points): 14 s on 16 vCPUs (AMD EPYC).", "Our DFT code, r²SCAN single point with band energies (18 atoms, 24 k-points, bands at 64 k-points): 16 s on 16 vCPUs (AMD EPYC).", "Our DFT code, r²SCAN single point with band energies, 2 runs (18 atoms): 12 s (24 k-points, bands at 5 k-points) and 27 s (50 k-points, bands at 4 k-points) on 4 vCPUs (AMD EPYC).", "Our DFT code, HSE06 single point with band energies (18 atoms, 36 k-points, bands at 1 k-point): 2.2 min on 32 vCPUs (AMD EPYC).", "Our DFT code, r²SCAN DFPT Γ-point phonons, permittivity and Born charges with their ground state (18 atoms, 30 k-points, further k-points of its own for the field's response): 7.4 min on 16 vCPUs (Intel Xeon).", "pydefect, finite-size charge corrections, 17 runs: 2 to 3 s each on 4 vCPUs (AMD EPYC), summing to 39 s.", "Its runs, timed or not, include those on the perfect crystal, and the semilocal search for the defect's structures."]}}